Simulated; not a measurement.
{"formula": "La4As3Te", "space_group": "Pmmm", "property": "optical response and colour of a metal", "method": {"name": "r²SCAN+rVV10", "program": "dft", "known_error": "In our tests on 21 metals, its reflectance near 633 nm missed the measured one by 4 percentage points in the median, but by 19 to 28 in copper, TiN and AuAl₂, and in an earlier test by 38 in VN."}, "notes": ["The spectrum is that of independent particles, without local fields or spin–orbit coupling. The free electrons' damping isn't calculated, but taken as 0.1 eV. The transitions between bands are smeared by 0.1 eV, and their lifetimes, which would smooth peaks and dips, are left out.", "A reflectance is a flat surface's at normal incidence, and the colour is that of its mirror reflection in daylight. They and ε are means over polarisations. The film is free-standing and has that mean ε, and the sunlight is AM1.5G. The sphere is far smaller than the wavelength, and a value for a range is a mean over photon energy.", "r²SCAN+rVV10 misplaces the f levels of La, so the transitions from or to them are unreliable.", "The lowest plasmon is taken as the first energy at which ε₁ rises through zero with an ε₂ under 2, or under 5 if that zero is sharp. The strongest peak of energy loss can lie far higher."], "values": {"unscreened_plasma_energy_of_free_electrons_eV": 3.13, "least_unscreened_plasma_energy_over_polarisations_eV": 2.95, "polarisation_of_plasmon_and_onset": "none, as they are those of the mean ε", "lowest_plasmon_eV": 0.99, "interband_onset_eV": null, "width_of_clear_window_above_plasmon_eV": 0.35, "reflectance_percent": {"450 nm": 32, "550 nm": 32, "633 nm": 32, "650 nm": 32}, "permittivity_at_633_nm": {"ε1": 9.6, "ε2": 6.5}, "interband_ε2": {"0.5 eV": 4.5, "0.75 eV": 1.1, "1 eV": 0.48, "1.25 eV": 0.66, "1.5 eV": 2.0, "2 eV": 6.5, "3 eV": 7.7, "5 eV": 8.5}, "colour_CIELAB": {"L*": 63, "a*": 0, "b*": -1, "C*": 1}, "sunlight_absorbed_by_an_opaque_piece_percent": 67, "daylight_through_a_10_nm_film_percent": 48, "width_of_hyperbolic_range_eV": 0.0, "absorption_of_a_small_sphere_in_water_um2_per_um3": {"400 to 700 nm": 9.7, "700 to 1350 nm": 4.6}, "mean_interband_ε2_from_800_to_2500_nm": 1.3}, "structure": {"cell": {"a": 4.398, "b": 6.25, "c": 8.865}, "sites": [["La", "1a", 0, 0, 0], ["La", "1c", 0, 0, 0.5], ["La", "2t", 0.5, 0.5, 0.2317], ["As", "1e", 0, 0.5, 0], ["As", "2s", 0.5, 0, 0.2512], ["Te", "1g", 0, 0.5, 0.5]], "relaxed_in": "r²SCAN+rVV10", "starting_structure": "a calculated one from the Alexandria database"}, "ground_state": {"method": "r²SCAN+rVV10", "program": "dft", "energy_above_hull_meV_per_atom": 19, "magnetic_order": "none"}, "notes_on_the_results": {"notes": ["The free electrons' plasma energy is 3.13 eV (3.3 along a, 3.2 along b and 2.9 along c). With the transitions between bands, the lowest plasmon lies at 0.99 eV, where the mean ε₁ rises through zero and ε₂, with the free electrons' part, is 1.5. By axis, the lowest plasmons are: 1.00 eV along a, 1.00 eV along b and 0.98 eV along c.", "Up to 8 eV, the mean ε₂ of the transitions between bands has a local peak of 10 at 4.1 eV. It is already over 1 at 0.3 eV, the lowest energy that is looked at, so no onset is given. But it falls under 1 higher up. Counting only energies below 5 eV, it stays there longest from 0.79 eV, and that stretch ends at 1.35 eV. It stays under 1 from the plasmon up to 1.35 eV, which is a clear window of 0.35 eV.", "Between 0.5 and 5 eV, a small sphere of it in water absorbs with its most prominent peak at 0.88 eV, where its cross-section for each volume is 44 μm² per μm³ and ε is −3.5 + 1.9i for the polarisation that absorbs most. The sphere's plasmon needs ε₁ near −3.5 and a small ε₂.", "From 5.92 eV to 6.15 eV, ε₁ is negative for one polarisation and positive for another. But to count as hyperbolic it has to be larger in size than ε₂ in both, and no such range is 0.05 eV wide. Within that stretch it comes nearest at 6.02 eV, where ε is 0.77 + 9.2i along a, −0.82 + 9.4i along b and 0.22 + 9.3i along c."]}, "run_times": {"this_property": ["r²SCAN+rVV10 single point with independent-particle optics (8 atoms, 240 k-points, 114 empty bands): 25 min on 16 vCPUs (AMD EPYC)."]}}